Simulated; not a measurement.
{"formula": "Rb2CdInBr5", "space_group": "Cmc2_1", "property": "Bader charges", "method": {"name": "r²SCAN+rVV10, with Bader's analysis of the density", "program": "our DFT code", "known_error": "In our tests on over 100 crystals, our DFT code's and VASP's mean charges of an element differed by 0.01 e in the median, and by about 0.3 e at most, in perchlorates, where our DFT code's match a calculation with all the electrons."}, "notes": ["Sites are numbered by element in the order of the structure's list, and are given only where an element's atoms differ by 0.05 e or more.", "A Bader charge is not an oxidation state: in a salt it's usually smaller, and in an alloy it also counts how the atoms share the space.", "Our own script averages the atoms' charges, and gives any maximum of the density on a bond between two like atoms of a non-metal or metalloid to those atoms.", "The remaining notes are on the crystal's structure and ground state.", "The gap of a halide in r²SCAN+rVV10 is typically 25 to 35% too narrow, by our tests."], "structure": {"cell": {"a": 4.267, "b": 19.484, "c": 15.279}, "sites": [["Rb", "4a", 0, 0.0809, 0], ["Rb", "4a", 0, 0.147, 0.3457], ["Cd", "4a", 0, 0.2253, 0.6115], ["In", "4a", 0, 0.4621, 0.1892], ["Br", "4a", 0, 0.0945, 0.5585], ["Br", "4a", 0, 0.2527, 0.9865], ["Br", "4a", 0, 0.3085, 0.2329], ["Br", "4a", 0, 0.3561, 0.6621], ["Br", "4a", 0, 0.4933, 0.8769]], "relaxed_in": "r²SCAN+rVV10", "starting_structure": "a calculated one from the Alexandria database"}, "values": {"mean_charges_e": {"Rb": 0.85, "Cd": 1.09, "In": 0.68, "Br": -0.69}, "charges_of_unlike_sites_e": {"Br1": -0.65, "Br2": -0.69, "Br3": -0.65, "Br4": -0.7, "Br5": -0.78}, "mean_basin_volumes_Å3": {"Rb": 28.8, "Cd": 17.7, "In": 34.2, "Br": 40.0}}, "ground_state": {"method": "r²SCAN+rVV10", "program": "our DFT code", "energy_above_hull_meV_per_atom": 75, "magnetic_order": "none"}, "notes_on_the_results": {"notes": ["The basins leave out 3% of the cell, where the density is under 0.001 electrons per bohr³."]}, "run_times": {"this_property": ["Our DFT code, r²SCAN+rVV10 single point with Bader charges (18 atoms, 80 k-points): 16 s on 16 vCPUs (AMD EPYC)."]}}